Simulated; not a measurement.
{"formula": "Rb2OsBr6", "space_group": "I4/mmm", "property": "a calculation that gave no result", "of": {"calculation": "magnetocrystalline anisotropy", "settings": {"functional": "r2SCAN", "self-consistent": false}}, "method": {"name": "magnetocrystalline anisotropy, for the crystal as relaxed in r²SCAN+rVV10", "program": "dft"}, "notes": ["The remaining notes are on the crystal's structure and ground state.", "The ground state's two gaps alone don't show whether spin–orbit coupling has inverted the bands.", "Without a U, the gap in r²SCAN+rVV10 of a compound with moments on an open d shell can be several times too narrow.", "With spin–orbit coupling a gap in r²SCAN+rVV10 is usually too narrow, unless the bands are inverted, so it needn't be nearer the real one than the gap without.", "The magnetic orders were compared without spin–orbit coupling, which is strong on Os, and can change which is lowest.", "r²SCAN+rVV10 can choose the wrong magnetic order, or give one to a crystal that really has none."], "caution": "The crystal's structure or ground state is in some doubt; see the notes after the results.", "structure": {"cell": {"a": 7.491, "c": 9.884}, "sites": [["Rb", "4d", 0, 0.5, 0.25], ["Os", "2a", 0, 0, 0], ["Br", "4e", 0, 0, 0.249], ["Br", "8h", 0.2368, 0.2368, 0]], "relaxed_in": "r²SCAN+rVV10", "starting_structure": "a calculated one, made by putting other elements into a structure from the Materials Project or the Crystallography Open Database and relaxing it with the learned potential PET-OMat"}, "ground_state": {"method": "r²SCAN+rVV10", "program": "dft", "energy_above_hull_meV_per_atom": 0, "magnetic_order": "antiferromagnetic"}, "notes_on_the_results": {"notes": ["The anisotropy is not settled, since the spins' response to spin–orbit coupling could not be solved in second variation. Self-consistent runs, which don't need that response, weren't made.", "The remaining notes are on the crystal's structure and ground state.", "The crystal's relaxation began in space group Fm-3m with 9 atoms in the primitive cell, and didn't keep that symmetry.", "By the formula's charges, its Os has four 5d electrons, and in an octahedron spin–orbit coupling usually leaves such an ion with no moment (J = 0). So the real crystal may well have no moments on Os, and no order of them. In our tests K₂OsBr₆ and Ba₂YIrO₆ kept their moments even with the coupling, though both are really non-magnetic (Warzanowski et al., doi:10.1103/PhysRevB.108.125120, 2023; and Hammerath et al., arXiv:1707.06027, 2017)."]}, "run_times": {"this_calculation": ["r²SCAN single point with force-theorem magnetic anisotropy, stopped by an error (18 atoms, 32 k-points, spin-polarised): 62 s on 16 vCPUs (AMD EPYC).", "r²SCAN single point (18 atoms, 32 k-points, spin-polarised): 83 s on 4 vCPUs (Intel Xeon).", "pymatgen, Ewald sums of magnetic dipoles: 1 s on 4 vCPUs (AMD EPYC).", "Together these used 22 vCPU-minutes."]}}